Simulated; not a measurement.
{"material": "NiZn on 3C-SiC(110)", "family": "contacts to silicon carbide", "design": {"semiconductor": "3C-SiC", "face": "(110)", "contact": "NiZn"}, "name": "NiZn on 3C-SiC(110)", "semiconductor": "3C-SiC", "semiconductor_face": "(110)", "contact": "NiZn", "contact_structure": "relaxed from COD 1538139", "contact_space_group": "P4/mmm", "spin": "none, so any magnetic order is left out", "terminating_element": null, "segregated_element": null, "method": "Periodic cells of alternating semiconductor and contact, each with two interfaces and its own orientation of the contact, which takes the strain. The learned potential PET-MAD chose each cell's endings and arrangement. Our DFT code then relaxed all but the semiconductor's middle in r²SCAN (PAW, 480 eV). A barrier joins r²SCAN's Fermi level to the bulk's HSE06 band edges through the electrostatic potential in that middle, with spin–orbit coupling in the valence edge. It and the interface energy are means of the cell's two interfaces. The interface energy is against the bulk semiconductor and the strained contact, whose strain energy is the learned potential's, at the chemical potentials given, which are in the middle of any range that is left free, and against the pure element for any added atoms. That with no reservoir has each cell at the potentials that favour it least, of those that the two crystals allow. A relaxation has settled once its forces are under 0.12 eV/Å and the next step promises under 0.03 eV, or once they are under 0.35 eV/Å and two steps have gained under 0.03 eV.", "check_against_measurements": {"summary": "This method failed its comparison with measurements on such contacts. Against 8 published barriers of cleanly laid or reacted contacts on bare 6H-SiC, it was 0.39 eV off (root mean square), and 0.18 eV too high on average. Seven more, on oxygen-covered 3C-SiC, were 0.71 eV too low. Over all 15, the difference between two contacts was 0.51 eV off, which is worse than the 0.41 eV of predicting none, and had the right sign in only 12 of 23 pairs that differ by 0.2 eV or more. Most compounds, and interface energies, are unchecked. The calculated gaps are 0.11 to 0.14 eV under the measured ones in Hara's thesis (Kyoto University). So these values are this method's, and aren't known to be a real contact's.", "properties": {}}, "notes": ["every interface is clean and at 0 K; the search lets the outer 3 to 4 Å of each crystal mix, which for a reactive metal can take up most or all of the contact, as that may be only 11 Å thick", "the search is short and can miss the lowest arrangement, and the barriers have no image lowering or band bending", "the k-mesh is shifted to leave out the zone's centre, so states at a band's very edge aren't sampled; a negative barrier means that the Fermi level lies in the band, and its size is rough", "VASP supplied the band edges' small steps from the k-mesh to the true extrema, and the spin–orbit shift"], "electron_barrier_eV": 0.63, "hole_barrier_eV": 1.6, "hse06_band_gap_eV": 2.22, "interface_energy_J_per_m2": 2.1, "interface_energy_with_no_reservoir_J_per_m2": 2.54, "values_are": "means over the cells", "cells_without_a_result": 0, "barrier_standard_error_eV": 0.19, "barrier_standard_error_is": "from the 0.27 eV by which such a contact's cells usually scatter", "chemical_potentials_against_the_elements_eV": {"Si": -0.36, "C": -0.36, "Ni": -0.25, "Zn": -0.25}, "cells": [{"contact_face": "(001)", "contact_strains_percent": [-0.9, -6.5], "area_angstrom2": 40.2, "formula": "C34Ni30Si40Zn24", "electron_barrier_eV": 0.65, "hole_barrier_eV": 1.57, "interface_energy_J_per_m2": 1.94, "k_mesh": [6, 4, 1], "largest_force_eV_per_angstrom": 0.041, "relaxation_settled": true, "thickest_mixed_layer_angstrom": 1.2, "contact_atoms": 54, "contact_atoms_over_3.6_angstrom_from_the_semiconductors": 32, "structure_from_the_learned_potential": {"lattice_angstrom": [[3.079, 4.354, 0.0], [-6.157, 4.354, 0.0], [1.883, -1.755, 35.258]], "species": ["Zn", "Zn", "Zn", "Zn", "Zn", "Zn", "Ni", "Ni", "Ni", "Si", "Ni", "Ni", "Ni", "Si", "Si", "Si", "Si", "Si", "C", "C", "Si", "C", "C", "Si", "C", "Si", "Si", "C", "Si", "C", "Si", "C", "Si", "C", "Si", "C", "Si", "C", "Si", "C", "Si", "C", "Si", "C", "Si", "C", "Si", "C", "Si", "C", "Si", "C", "Si", "C", "Si", "C", "Si", "C", "Si", "C", "Si", "C", "Si", "C", "Si", "C", "Si", "C", "Si", "C", "Si", "C", "Si", "C", "Si", "C", "C", "C", "C", "Si", "Si", "Si", "Si", "Si", "C", "Si", "Ni", "Ni", "Ni", "Ni", "Ni", "Ni", "Zn", "Zn", "Zn", "Zn", "Zn", "Zn", "Ni", "Ni", "Ni", "Ni", "Ni", "Ni", "Zn", "Zn", "Zn", "Zn", "Zn", "Zn", "Ni", "Ni", "Ni", "Ni", "Ni", "Ni", "Zn", "Zn", "Zn", "Zn", "Zn", "Zn", "Ni", "Ni", "Ni", "Ni", "Ni", "Ni"], "cartesian_positions_angstrom": [[0.286, 4.421, -13.528], [-3.27, 3.682, -13.491], [-1.291, 2.136, -13.493], [-3.814, 7.31, -13.424], [-5.328, 5.152, -13.422], [-1.815, 5.795, -13.355], [-1.94, 7.742, -11.832], [-0.033, 6.273, -11.737], [-1.395, 3.793, -11.726], [0.564, 2.811, -11.65], [-1.115, 1.335, -10.633], [-4.608, 5.546, -10.606], [-2.041, 5.769, -10.486], [-3.204, 3.807, -10.267], [-3.011, 8.318, -10.033], [-0.068, 4.603, -9.99], [1.513, 2.177, -8.542], [-1.501, 2.19, -8.5], [0.002, 3.357, -8.48], [-3.084, 3.198, -8.463], [-1.543, 6.476, -8.411], [-3.079, 7.57, -8.365], [-4.629, 5.442, -6.967], [-3.09, 4.34, -6.962], [-1.523, 1.101, -6.944], [0.01, 4.366, -6.913], [0.0, 0.008, -6.905], [-1.546, 5.408, -6.893], [-1.544, 6.528, -5.379], [-3.086, 3.266, -5.4], [-4.615, 6.527, -5.401], [-3.079, 7.619, -5.378], [-1.538, 2.186, -5.392], [0.008, 3.266, -5.387], [-3.079, 4.354, -3.848], [-1.539, 5.442, -3.848], [-6.157, 4.354, -3.848], [-4.618, 5.442, -3.848], [0.0, 4.354, -3.848], [-1.539, 1.088, -3.848], [-1.539, 6.531, -2.309], [-3.079, 3.265, -2.309], [-4.618, 6.531, -2.309], [-3.079, 7.619, -2.309], [-1.539, 2.177, -2.309], [0.0, 3.265, -2.309], [-3.079, 4.354, -0.77], [-1.539, 5.442, -0.77], [-6.157, 4.354, -0.77], [-4.618, 5.442, -0.77], [0.0, 4.354, -0.77], [-1.539, 1.088, -0.77], [-1.539, 6.531, 0.77], [-3.079, 3.265, 0.77], [-4.618, 6.531, 0.77], [-3.079, 7.619, 0.77], [-1.539, 2.177, 0.77], [0.0, 3.265, 0.77], [-3.079, 4.354, 2.309], [-1.539, 5.442, 2.309], [-6.157, 4.354, 2.309], [-4.618, 5.442, 2.309], [0.0, 4.354, 2.309], [-1.539, 1.088, 2.309], [-1.539, 6.531, 3.848], [-3.079, 3.265, 3.848], [-4.618, 6.531, 3.848], [-3.079, 7.619, 3.848], [-1.539, 2.177, 3.848], [0.0, 3.265, 3.848], [-3.093, 4.334, 5.413], [-1.557, 5.412, 5.389], [-6.148, 4.372, 5.365], [-4.606, 5.457, 5.42], [0.001, 4.361, 5.375], [-1.535, 1.087, 5.381], [-0.002, 3.278, 6.894], [-3.104, 3.18, 6.908], [-3.048, 7.667, 6.892], [-1.531, 2.162, 6.925], [-1.576, 6.469, 6.946], [1.561, 2.216, 6.987], [-5.959, 4.46, 8.391], [-0.034, 4.262, 8.503], [-1.476, 1.168, 8.537], [-3.232, 3.854, 8.667], [-1.796, 5.471, 9.013], [-4.305, 5.798, 9.15], [-0.318, 2.327, 9.746], [0.27, 6.284, 9.842], [1.72, 4.108, 9.96], [-2.0, 7.547, 10.013], [-1.852, 5.621, 11.583], [-3.99, 6.871, 11.598], [-5.569, 4.854, 11.653], [0.041, 4.016, 11.664], [-3.391, 3.468, 11.706], [-1.466, 1.877, 11.839], [-0.18, 5.876, 13.386], [1.89, 4.372, 13.353], [-2.196, 7.36, 13.334], [-1.67, 3.778, 13.378], [0.391, 2.261, 13.38], [-3.71, 5.204, 13.354], [-3.481, 3.365, 15.042], [-1.428, 1.898, 15.027], [-5.533, 4.799, 15.044], [-1.943, 5.553, 15.08], [0.115, 4.076, 15.074], [-3.983, 6.984, 15.076], [-0.134, 5.905, 16.729], [1.915, 4.452, 16.748], [-2.187, 7.359, 16.763], [-1.687, 3.71, 16.74], [0.36, 2.255, 16.741], [-3.739, 5.162, 16.744], [-3.468, 3.348, 18.439], [-1.438, 1.903, 18.442], [-5.53, 4.815, 18.442], [-1.928, 5.535, 18.425], [0.11, 4.091, 18.42], [-3.994, 6.976, 18.426], [-0.15, 5.885, 20.191], [1.884, 4.431, 20.099], [-2.178, 7.346, 20.103], [-1.666, 3.737, 20.114], [0.362, 2.282, 20.114], [-3.725, 5.155, 20.115]]}, "structure_relaxed_in_r2scan": {"lattice_angstrom": [[3.079, 4.354, 0.0], [-6.157, 4.354, 0.0], [1.899, -1.761, 35.267]], "species": ["Zn", "Zn", "Zn", "Zn", "Zn", "Zn", "Ni", "Ni", "Ni", "Si", "Ni", "Ni", "Ni", "Si", "Si", "Si", "Si", "Si", "C", "C", "Si", "C", "C", "Si", "C", "Si", "Si", "C", "Si", "C", "Si", "C", "Si", "C", "Si", "C", "Si", "C", "Si", "C", "Si", "C", "Si", "C", "Si", "C", "Si", "C", "Si", "C", "Si", "C", "Si", "C", "Si", "C", "Si", "C", "Si", "C", "Si", "C", "Si", "C", "Si", "C", "Si", "C", "Si", "C", "Si", "C", "Si", "C", "Si", "C", "C", "C", "C", "Si", "Si", "Si", "Si", "Si", "C", "Si", "Ni", "Ni", "Ni", "Ni", "Ni", "Ni", "Zn", "Zn", "Zn", "Zn", "Zn", "Zn", "Ni", "Ni", "Ni", "Ni", "Ni", "Ni", "Zn", "Zn", "Zn", "Zn", "Zn", "Zn", "Ni", "Ni", "Ni", "Ni", "Ni", "Ni", "Zn", "Zn", "Zn", "Zn", "Zn", "Zn", "Ni", "Ni", "Ni", "Ni", "Ni", "Ni"], "cartesian_positions_angstrom": [[0.268, 4.419, -13.531], [-3.3, 3.692, -13.466], [-1.3, 2.152, -13.485], [-3.842, 7.305, -13.446], [-5.356, 5.151, -13.436], [-1.824, 5.804, -13.374], [-2.025, 7.724, -11.827], [-0.044, 6.292, -11.751], [-1.389, 3.8, -11.721], [0.579, 2.839, -11.62], [-1.137, 1.352, -10.602], [-4.583, 5.562, -10.612], [-2.029, 5.766, -10.469], [-3.209, 3.8, -10.265], [-2.993, 8.374, -9.999], [-0.062, 4.605, -9.968], [1.522, 2.179, -8.546], [-1.5, 2.189, -8.498], [0.008, 3.354, -8.477], [-3.086, 3.191, -8.466], [-1.536, 6.465, -8.408], [-3.071, 7.572, -8.364], [-4.624, 5.442, -6.967], [-3.088, 4.339, -6.96], [-1.519, 1.099, -6.94], [0.012, 4.365, -6.908], [0.005, 0.01, -6.898], [-1.545, 5.406, -6.887], [-1.544, 6.529, -5.378], [-3.086, 3.263, -5.399], [-4.611, 6.529, -5.402], [-3.076, 7.619, -5.375], [-1.535, 2.188, -5.393], [0.012, 3.264, -5.384], [-3.079, 4.354, -3.848], [-1.539, 5.442, -3.848], [-6.157, 4.354, -3.848], [-4.618, 5.442, -3.848], [0.0, 4.354, -3.848], [-1.539, 1.088, -3.848], [-1.539, 6.531, -2.309], [-3.079, 3.265, -2.309], [-4.618, 6.531, -2.309], [-3.079, 7.619, -2.309], [-1.539, 2.177, -2.309], [0.0, 3.265, -2.309], [-3.079, 4.354, -0.77], [-1.539, 5.442, -0.77], [-6.157, 4.354, -0.77], [-4.618, 5.442, -0.77], [0.0, 4.354, -0.77], [-1.539, 1.088, -0.77], [-1.539, 6.531, 0.77], [-3.079, 3.265, 0.77], [-4.618, 6.531, 0.77], [-3.079, 7.619, 0.77], [-1.539, 2.177, 0.77], [0.0, 3.265, 0.77], [-3.079, 4.354, 2.309], [-1.539, 5.442, 2.309], [-6.157, 4.354, 2.309], [-4.618, 5.442, 2.309], [0.0, 4.354, 2.309], [-1.539, 1.088, 2.309], [-1.539, 6.531, 3.848], [-3.079, 3.265, 3.848], [-4.618, 6.531, 3.848], [-3.079, 7.619, 3.848], [-1.539, 2.177, 3.848], [0.0, 3.265, 3.848], [-3.091, 4.336, 5.405], [-1.557, 5.415, 5.388], [-6.145, 4.373, 5.36], [-4.605, 5.458, 5.419], [0.0, 4.361, 5.375], [-1.534, 1.086, 5.379], [-0.004, 3.279, 6.893], [-3.103, 3.183, 6.901], [-3.046, 7.662, 6.886], [-1.533, 2.167, 6.921], [-1.57, 6.476, 6.94], [1.559, 2.219, 6.987], [-5.989, 4.446, 8.392], [-0.021, 4.256, 8.514], [-1.47, 1.162, 8.516], [-3.203, 3.866, 8.652], [-1.779, 5.492, 8.999], [-4.317, 5.776, 9.138], [-0.307, 2.323, 9.775], [0.277, 6.302, 9.842], [1.715, 4.116, 9.985], [-1.983, 7.565, 10.011], [-1.845, 5.63, 11.6], [-3.992, 6.868, 11.593], [-5.569, 4.853, 11.668], [0.039, 4.008, 11.674], [-3.387, 3.466, 11.713], [-1.468, 1.86, 11.844], [-0.177, 5.875, 13.392], [1.883, 4.363, 13.362], [-2.197, 7.363, 13.341], [-1.667, 3.771, 13.385], [0.389, 2.259, 13.396], [-3.709, 5.208, 13.351], [-3.482, 3.363, 15.05], [-1.43, 1.892, 15.037], [-5.533, 4.8, 15.054], [-1.941, 5.552, 15.085], [0.114, 4.078, 15.084], [-3.982, 6.978, 15.08], [-0.136, 5.904, 16.739], [1.912, 4.447, 16.749], [-2.19, 7.36, 16.769], [-1.688, 3.711, 16.744], [0.362, 2.259, 16.743], [-3.737, 5.162, 16.747], [-3.47, 3.347, 18.438], [-1.435, 1.901, 18.438], [-5.531, 4.817, 18.437], [-1.929, 5.533, 18.43], [0.112, 4.09, 18.425], [-3.998, 6.979, 18.43], [-0.145, 5.884, 20.19], [1.896, 4.441, 20.106], [-2.185, 7.351, 20.111], [-1.669, 3.727, 20.124], [0.355, 2.28, 20.126], [-3.73, 5.156, 20.114]]}}, {"contact_face": "(101)", "contact_strains_percent": [3.4, -3.8], "area_angstrom2": 67.0, "formula": "C58Ni43Si61Zn42", "electron_barrier_eV": 0.6, "hole_barrier_eV": 1.62, "interface_energy_J_per_m2": 2.26, "k_mesh": [6, 2, 1], "largest_force_eV_per_angstrom": 0.096, "relaxation_settled": true, "thickest_mixed_layer_angstrom": 0.0, "contact_atoms": 85, "contact_atoms_over_3.6_angstrom_from_the_semiconductors": 60, "structure_from_the_learned_potential": {"lattice_angstrom": [[3.079, 4.354, 0.0], [-9.236, 8.707, 0.0], [2.697, -5.665, 33.418]], "species": ["Ni", "Ni", "Zn", "Zn", "Ni", "Ni", "Zn", "Ni", "Zn", "Ni", "Zn", "Zn", "Zn", "Zn", "Zn", "Zn", "Ni", "Ni", "Zn", "Ni", "Ni", "Zn", "Ni", "Ni", "Ni", "Si", "Si", "Si", "C", "C", "C", "Si", "Si", "Si", "Si", "Si", "C", "C", "C", "Si", "Si", "C", "Si", "C", "Si", "C", "Si", "C", "Si", "C", "Si", "C", "Si", "C", "Si", "C", "Si", "C", "Si", "C", "Si", "C", "Si", "C", "Si", "C", "Si", "C", "Si", "C", "Si", "C", "Si", "C", "Si", "C", "Si", "C", "Si", "C", "Si", "C", "Si", "C", "Si", "C", "Si", "C", "Si", "C", "Si", "C", "Si", "C", "Si", "C", "Si", "C", "Si", "C", "Si", "C", "Si", "C", "Si", "C", "Si", "C", "Si", "C", "Si", "C", "Si", "C", "Si", "C", "Si", "C", "Si", "C", "Si", "C", "Si", "C", "C", "C", "C", "Si", "Si", "C", "Si", "Si", "C", "Si", "Si", "Si", "C", "Si", "Si", "C", "C", "Si", "C", "C", "Ni", "Zn", "Ni", "Ni", "Ni", "Zn", "Zn", "Ni", "Zn", "Zn", "Ni", "Zn", "Zn", "Zn", "Zn", "Ni", "Zn", "Ni", "Ni", "Ni", "Zn", "Ni", "Ni", "Zn", "Ni", "Zn", "Ni", "Zn", "Ni", "Zn", "Ni", "Zn", "Ni", "Zn", "Ni", "Zn", "Ni", "Zn", "Ni", "Zn", "Ni", "Zn", "Ni", "Zn", "Ni", "Zn", "Ni", "Zn", "Ni", "Zn", "Ni", "Zn", "Ni", "Zn", "Ni", "Zn", "Ni", "Zn", "Ni", "Zn"], "cartesian_positions_angstrom": [[-5.256, 10.153, -12.933], [-6.682, 8.028, -12.901], [-5.785, 5.775, -12.759], [-7.788, 10.176, -12.79], [0.513, 3.658, -12.697], [-3.241, 5.754, -12.629], [-6.183, 12.383, -12.749], [-1.107, 1.464, -12.681], [-4.138, 8.0, -12.651], [-1.549, 8.006, -12.55], [-0.591, 5.784, -12.388], [-2.088, 3.654, -12.355], [-4.33, 11.169, -10.997], [-2.388, 6.758, -10.67], [-5.752, 9.024, -10.825], [-0.274, 2.57, -10.705], [-4.908, 6.692, -10.705], [-6.897, 11.206, -10.742], [1.353, 4.691, -10.537], [-8.282, 9.142, -10.532], [0.228, 6.77, -10.272], [-3.799, 4.612, -10.306], [-3.299, 8.976, -10.026], [-1.178, 4.67, -9.842], [-6.475, 7.718, -8.973], [-5.85, 12.122, -8.946], [1.331, 1.955, -8.706], [-4.542, 10.187, -8.621], [-0.053, 3.259, -8.494], [-3.097, 3.339, -8.453], [-3.04, 7.623, -8.469], [-4.625, 6.623, -8.447], [-1.485, 6.552, -8.408], [-1.593, 2.264, -8.384], [-0.007, 4.331, -6.963], [-3.078, 4.399, -6.951], [-7.694, 9.844, -6.961], [1.509, 5.434, -6.93], [-4.625, 5.467, -6.936], [-6.194, 8.658, -6.95], [-3.036, 8.668, -6.912], [-1.524, 5.439, -6.9], [-0.005, 0.053, -6.883], [-4.61, 9.678, -6.855], [-4.62, 10.864, -5.4], [-6.177, 7.601, -5.385], [-1.525, 6.53, -5.37], [-3.081, 3.283, -5.401], [-4.617, 6.537, -5.383], [-3.061, 7.601, -5.37], [-7.698, 10.898, -5.403], [-6.151, 11.973, -5.396], [-1.551, 2.188, -5.382], [-0.003, 3.265, -5.397], [-6.157, 8.708, -3.848], [-4.618, 9.796, -3.848], [-3.079, 4.354, -3.848], [-1.539, 5.442, -3.848], [-3.079, 8.708, -3.848], [-4.618, 5.442, -3.848], [-9.236, 8.708, -3.848], [-7.696, 9.796, -3.848], [0.0, 4.354, -3.848], [1.539, 5.442, -3.848], [-4.618, 10.884, -2.309], [-6.157, 7.619, -2.309], [-1.539, 6.531, -2.309], [-3.079, 3.265, -2.309], [-4.618, 6.531, -2.309], [-3.079, 7.619, -2.309], [-7.696, 10.884, -2.309], [-6.157, 11.973, -2.309], [-1.539, 2.177, -2.309], [0.0, 3.265, -2.309], [-6.157, 8.708, -0.77], [-4.618, 9.796, -0.77], [-3.079, 4.354, -0.77], [-1.539, 5.442, -0.77], [-3.079, 8.708, -0.77], [-4.618, 5.442, -0.77], [-9.236, 8.708, -0.77], [-7.696, 9.796, -0.77], [0.0, 4.354, -0.77], [1.539, 5.442, -0.77], [-4.618, 10.884, 0.77], [-6.157, 7.619, 0.77], [-1.539, 6.531, 0.77], [-3.079, 3.265, 0.77], [-4.618, 6.531, 0.77], [-3.079, 7.619, 0.77], [-7.696, 10.884, 0.77], [-6.157, 11.973, 0.77], [-1.539, 2.177, 0.77], [0.0, 3.265, 0.77], [-6.157, 8.708, 2.309], [-4.618, 9.796, 2.309], [-3.079, 4.354, 2.309], [-1.539, 5.442, 2.309], [-3.079, 8.708, 2.309], [-4.618, 5.442, 2.309], [-9.236, 8.708, 2.309], [-7.696, 9.796, 2.309], [0.0, 4.354, 2.309], [1.539, 5.442, 2.309], [-4.618, 10.884, 3.848], [-6.157, 7.619, 3.848], [-1.539, 6.531, 3.848], [-3.079, 3.265, 3.848], [-4.618, 6.531, 3.848], [-3.079, 7.619, 3.848], [-7.696, 10.884, 3.848], [-6.157, 11.973, 3.848], [-1.539, 2.177, 3.848], [0.0, 3.265, 3.848], [-6.158, 8.716, 5.381], [-4.62, 9.806, 5.398], [-3.077, 4.36, 5.369], [-1.536, 5.44, 5.393], [-3.082, 8.719, 5.37], [-4.615, 5.441, 5.379], [-9.233, 8.705, 5.407], [-7.696, 9.802, 5.413], [0.002, 4.345, 5.388], [1.537, 5.435, 5.391], [-3.079, 3.261, 6.892], [-6.148, 7.604, 6.9], [-0.008, 3.231, 6.94], [-1.552, 2.164, 6.938], [-4.614, 10.9, 6.96], [-3.08, 7.607, 6.899], [-1.546, 6.54, 6.931], [1.555, 2.165, 7.0], [-6.157, 11.974, 6.973], [-4.615, 6.532, 6.921], [-6.094, 8.7, 8.407], [-0.05, 4.412, 8.378], [-4.605, 9.801, 8.452], [-3.069, 8.772, 8.343], [-3.108, 4.347, 8.409], [1.502, 5.432, 8.455], [-7.65, 9.766, 8.537], [0.002, 0.038, 8.508], [-1.555, 5.494, 8.469], [-4.624, 5.447, 8.434], [-0.394, 6.694, 9.792], [-5.088, 10.91, 10.262], [-5.499, 6.609, 9.906], [-1.694, 4.382, 10.196], [-7.67, 10.706, 10.322], [-2.944, 6.587, 10.3], [-0.954, 2.098, 10.272], [-4.172, 8.718, 10.269], [0.763, 4.249, 10.658], [-4.557, 4.388, 10.517], [-9.126, 8.62, 10.764], [-6.626, 8.57, 10.778], [-2.63, 3.144, 12.202], [-1.015, 5.35, 12.357], [-4.704, 7.478, 12.319], [-0.123, 3.084, 12.504], [-3.111, 9.7, 12.314], [-7.338, 7.42, 12.673], [-5.611, 9.697, 12.618], [-3.571, 5.366, 12.451], [-6.79, 11.782, 12.645], [-2.141, 7.495, 12.46], [1.567, 5.358, 12.583], [-8.176, 9.676, 12.691], [-1.592, 4.006, 14.41], [-0.497, 1.849, 14.634], [-0.013, 6.235, 14.42], [0.986, 4.026, 14.586], [-3.645, 8.378, 14.422], [-2.569, 6.209, 14.478], [-7.162, 10.562, 14.759], [-6.183, 8.378, 14.626], [-5.179, 6.217, 14.411], [-4.132, 4.043, 14.439], [-8.748, 8.354, 14.724], [-4.621, 10.535, 14.7], [-3.083, 4.915, 16.476], [-2.054, 2.73, 16.522], [-1.546, 7.098, 16.478], [-0.515, 4.91, 16.519], [-5.12, 9.253, 16.694], [-4.109, 7.092, 16.5], [0.533, 2.729, 16.679], [-7.667, 9.258, 16.812], [-6.64, 7.092, 16.693], [-2.572, 9.272, 16.504], [2.068, 4.902, 16.676], [-6.11, 11.439, 16.825], [-4.57, 5.814, 18.567], [-3.591, 3.627, 18.482], [-3.059, 7.977, 18.569], [-2.018, 5.805, 18.515], [-6.596, 10.154, 18.924], [-5.61, 7.985, 18.714], [-1.021, 3.595, 18.599], [0.051, 1.432, 18.776], [-8.144, 7.961, 18.936], [-4.056, 10.157, 18.722], [0.558, 5.805, 18.613], [1.556, 3.604, 18.729]]}, "structure_relaxed_in_r2scan": {"lattice_angstrom": [[3.079, 4.354, 0.0], [-9.236, 8.707, 0.0], [2.737, -5.72, 33.425]], "species": ["Ni", "Ni", "Zn", "Zn", "Ni", "Ni", "Zn", "Ni", "Zn", "Ni", "Zn", "Zn", "Zn", "Zn", "Zn", "Zn", "Ni", "Ni", "Zn", "Ni", "Ni", "Zn", "Ni", "Ni", "Ni", "Si", "Si", "Si", "C", "C", "C", "Si", "Si", "Si", "Si", "Si", "C", "C", "C", "Si", "Si", "C", "Si", "C", "Si", "C", "Si", "C", "Si", "C", "Si", "C", "Si", "C", "Si", "C", "Si", "C", "Si", "C", "Si", "C", "Si", "C", "Si", "C", "Si", "C", "Si", "C", "Si", "C", "Si", "C", "Si", "C", "Si", "C", "Si", "C", "Si", "C", "Si", "C", "Si", "C", "Si", "C", "Si", "C", "Si", "C", "Si", "C", "Si", "C", "Si", "C", "Si", "C", "Si", "C", "Si", "C", "Si", "C", "Si", "C", "Si", "C", "Si", "C", "Si", "C", "Si", "C", "Si", "C", "Si", "C", "Si", "C", "Si", "C", "C", "C", "C", "Si", "Si", "C", "Si", "Si", "C", "Si", "Si", "Si", "C", "Si", "Si", "C", "C", "Si", "C", "C", "Ni", "Zn", "Ni", "Ni", "Ni", "Zn", "Zn", "Ni", "Zn", "Zn", "Ni", "Zn", "Zn", "Zn", "Zn", "Ni", "Zn", "Ni", "Ni", "Ni", "Zn", "Ni", "Ni", "Zn", "Ni", "Zn", "Ni", "Zn", "Ni", "Zn", "Ni", "Zn", "Ni", "Zn", "Ni", "Zn", "Ni", "Zn", "Ni", "Zn", "Ni", "Zn", "Ni", "Zn", "Ni", "Zn", "Ni", "Zn", "Ni", "Zn", "Ni", "Zn", "Ni", "Zn", "Ni", "Zn", "Ni", "Zn", "Ni", "Zn"], "cartesian_positions_angstrom": [[-5.293, 10.176, -12.927], [-6.718, 8.046, -12.901], [-5.817, 5.796, -12.75], [-7.82, 10.201, -12.786], [0.491, 3.688, -12.704], [-3.267, 5.778, -12.632], [-6.21, 12.402, -12.747], [-1.144, 1.488, -12.694], [-4.162, 8.023, -12.643], [-1.579, 8.04, -12.546], [-0.608, 5.817, -12.378], [-2.097, 3.691, -12.346], [-4.343, 11.18, -10.995], [-2.378, 6.764, -10.677], [-5.76, 9.024, -10.825], [-0.256, 2.56, -10.718], [-4.901, 6.682, -10.699], [-6.912, 11.199, -10.729], [1.373, 4.694, -10.538], [-8.288, 9.135, -10.523], [0.274, 6.787, -10.266], [-3.784, 4.603, -10.282], [-3.289, 8.979, -10.047], [-1.128, 4.679, -9.957], [-6.456, 7.697, -8.964], [-5.846, 12.11, -8.948], [1.333, 1.964, -8.69], [-4.523, 10.184, -8.612], [-0.05, 3.268, -8.49], [-3.111, 3.322, -8.436], [-3.042, 7.607, -8.469], [-4.624, 6.609, -8.436], [-1.488, 6.522, -8.419], [-1.589, 2.28, -8.368], [-0.003, 4.339, -6.956], [-3.08, 4.398, -6.944], [-7.685, 9.834, -6.955], [1.519, 5.436, -6.93], [-4.625, 5.46, -6.929], [-6.184, 8.647, -6.947], [-3.032, 8.659, -6.913], [-1.525, 5.433, -6.894], [0.002, 0.046, -6.887], [-4.607, 9.675, -6.852], [-4.617, 10.866, -5.398], [-6.174, 7.6, -5.378], [-1.526, 6.531, -5.372], [-3.08, 3.282, -5.398], [-4.621, 6.535, -5.382], [-3.062, 7.598, -5.368], [-7.693, 10.899, -5.403], [-6.149, 11.972, -5.391], [-1.547, 2.191, -5.383], [0.001, 3.266, -5.395], [-6.157, 8.708, -3.848], [-4.618, 9.796, -3.848], [-3.079, 4.354, -3.848], [-1.539, 5.442, -3.848], [-3.079, 8.708, -3.848], [-4.618, 5.442, -3.848], [-9.236, 8.708, -3.848], [-7.696, 9.796, -3.848], [0.0, 4.354, -3.848], [1.539, 5.442, -3.848], [-4.618, 10.884, -2.309], [-6.157, 7.619, -2.309], [-1.539, 6.531, -2.309], [-3.079, 3.265, -2.309], [-4.618, 6.531, -2.309], [-3.079, 7.619, -2.309], [-7.696, 10.884, -2.309], [-6.157, 11.973, -2.309], [-1.539, 2.177, -2.309], [0.0, 3.265, -2.309], [-6.157, 8.708, -0.77], [-4.618, 9.796, -0.77], [-3.079, 4.354, -0.77], [-1.539, 5.442, -0.77], [-3.079, 8.708, -0.77], [-4.618, 5.442, -0.77], [-9.236, 8.708, -0.77], [-7.696, 9.796, -0.77], [0.0, 4.354, -0.77], [1.539, 5.442, -0.77], [-4.618, 10.884, 0.77], [-6.157, 7.619, 0.77], [-1.539, 6.531, 0.77], [-3.079, 3.265, 0.77], [-4.618, 6.531, 0.77], [-3.079, 7.619, 0.77], [-7.696, 10.884, 0.77], [-6.157, 11.973, 0.77], [-1.539, 2.177, 0.77], [0.0, 3.265, 0.77], [-6.157, 8.708, 2.309], [-4.618, 9.796, 2.309], [-3.079, 4.354, 2.309], [-1.539, 5.442, 2.309], [-3.079, 8.708, 2.309], [-4.618, 5.442, 2.309], [-9.236, 8.708, 2.309], [-7.696, 9.796, 2.309], [0.0, 4.354, 2.309], [1.539, 5.442, 2.309], [-4.618, 10.884, 3.848], [-6.157, 7.619, 3.848], [-1.539, 6.531, 3.848], [-3.079, 3.265, 3.848], [-4.618, 6.531, 3.848], [-3.079, 7.619, 3.848], [-7.696, 10.884, 3.848], [-6.157, 11.973, 3.848], [-1.539, 2.177, 3.848], [0.0, 3.265, 3.848], [-6.157, 8.72, 5.382], [-4.619, 9.807, 5.397], [-3.077, 4.359, 5.37], [-1.537, 5.438, 5.393], [-3.082, 8.72, 5.369], [-4.614, 5.44, 5.377], [-9.232, 8.707, 5.409], [-7.695, 9.804, 5.41], [0.004, 4.349, 5.387], [1.54, 5.437, 5.385], [-3.081, 3.253, 6.885], [-6.144, 7.604, 6.895], [-0.005, 3.238, 6.936], [-1.549, 2.172, 6.926], [-4.615, 10.907, 6.953], [-3.079, 7.604, 6.894], [-1.547, 6.536, 6.934], [1.559, 2.17, 6.997], [-6.154, 11.975, 6.965], [-4.614, 6.534, 6.914], [-6.1, 8.695, 8.414], [-0.035, 4.438, 8.354], [-4.607, 9.799, 8.441], [-3.071, 8.781, 8.32], [-3.111, 4.33, 8.408], [1.521, 5.434, 8.43], [-7.652, 9.762, 8.518], [0.008, 0.033, 8.513], [-1.557, 5.485, 8.469], [-4.623, 5.439, 8.421], [-0.441, 6.662, 9.921], [-5.086, 10.905, 10.251], [-5.483, 6.576, 9.946], [-1.697, 4.397, 10.187], [-7.651, 10.703, 10.3], [-2.949, 6.591, 10.317], [-0.959, 2.09, 10.241], [-4.154, 8.718, 10.241], [0.758, 4.239, 10.644], [-4.535, 4.385, 10.524], [-9.123, 8.614, 10.764], [-6.609, 8.561, 10.779], [-2.629, 3.149, 12.204], [-1.008, 5.36, 12.339], [-4.702, 7.486, 12.315], [-0.13, 3.085, 12.497], [-3.114, 9.701, 12.292], [-7.33, 7.42, 12.676], [-5.62, 9.703, 12.624], [-3.572, 5.368, 12.48], [-6.788, 11.792, 12.651], [-2.139, 7.506, 12.478], [1.571, 5.364, 12.58], [-8.173, 9.677, 12.687], [-1.602, 4.015, 14.389], [-0.504, 1.856, 14.63], [-0.016, 6.235, 14.42], [0.984, 4.03, 14.586], [-3.657, 8.384, 14.406], [-2.57, 6.216, 14.49], [-7.165, 10.569, 14.775], [-6.186, 8.384, 14.628], [-5.195, 6.218, 14.402], [-4.138, 4.041, 14.458], [-8.749, 8.364, 14.735], [-4.63, 10.54, 14.702], [-3.092, 4.914, 16.485], [-2.065, 2.73, 16.525], [-1.555, 7.094, 16.499], [-0.526, 4.911, 16.514], [-5.126, 9.255, 16.698], [-4.12, 7.09, 16.496], [0.519, 2.732, 16.678], [-7.669, 9.265, 16.824], [-6.65, 7.096, 16.692], [-2.586, 9.269, 16.501], [2.061, 4.909, 16.679], [-6.112, 11.444, 16.84], [-4.592, 5.806, 18.573], [-3.599, 3.62, 18.494], [-3.074, 7.97, 18.578], [-2.035, 5.789, 18.523], [-6.59, 10.149, 18.961], [-5.619, 7.978, 18.714], [-1.02, 3.585, 18.604], [0.049, 1.422, 18.783], [-8.137, 7.961, 18.951], [-4.061, 10.152, 18.724], [0.55, 5.791, 18.628], [1.559, 3.597, 18.724]]}}], "notes_on_the_results": {"notes": ["the search could add or remove atoms at the chemical potentials given, as if from a reservoir, and the interface energy includes what that gained; had the two crystals been their only source, with pure elements left over, the same cells would give 2.54 J/m², or less if those elements reacted in turn"]}, "run_times": ["structure search with the learned potential PET-MAD, 3 runs (128 to 212 atoms): 914 to 1,276 s each on 16 vCPUs (AMD EPYC).", "r²SCAN relaxation in our DFT code, 2 runs (128 to 204 atoms): 146 to 398 s each on 16 vCPUs (Intel Xeon).", "r²SCAN single point in our DFT code (128 atoms): 983 s on 16 vCPUs (Intel Xeon).", "r²SCAN single point in our DFT code (204 atoms): 364 s on 16 vCPUs (Intel Xeon)."]}